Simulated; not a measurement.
{"formula": "SrCuScS3", "space_group": "Cmcm", "property": "point defect", "of": {"defect": "La on Sr's site"}, "method": {"name": "DD-RSH-CAM supercell at one k-point, with the atoms held where r²SCAN left them after a search in PBEsol, and corrected for its size", "program": "VASP 6.6.1, with our DFT code for the band gap and the permittivities, and pydefect 0.10.1 for the correction", "known_error": "Seventeen donors' levels were 0.19 eV from measured ones on average, but the six deeper than 0.1 eV were 0.4 off and the worst 1.7."}, "notes": ["Charges from +1 to −1 were calculated, in a supercell of 60 atoms whose images lie 9.7 Å apart. There, at one mean-value k-point, away from Γ, VASP relaxed ten defect structures with PBEsol, and then, with r²SCAN, the best at each charge that the defect held. A relaxation stops, often at its first step in the second functional, once it is predicted to gain under 4 meV more in the first or 8 meV in the second, and that gain is counted. One that runs out of steps may have up to 50 meV left. The size correction (after Kumagai and Oba) uses a static permittivity of 13 to 21 by axis.", "VASP then ran DD-RSH-CAM on two of the defect's structures and on the perfect cell, with the atoms held. Those are the states that were stable in r²SCAN or might become so, with any other spin that lay lowest in PBEsol but that neither of the two could hold, and the hybrid hasn't tested any other charge. The valence-band top is the perfect cell's highest level, moved by r²SCAN's step from its k-point to the true top, and the gap of 2.4 eV is DD-RSH-CAM's by our DFT code. DD-RSH-CAM's share of exact exchange falls from 100% at short range to 15% at long range, which is the inverse of the crystal's electronic permittivity, and is half way between at 0.4 Å. In our tests DD-RSH-CAM gives Cu₂O its measured gap, but makes those of CuCl, CuBr and CuI 0.5 to 0.8 eV too wide.", "The remaining notes are on the crystal's structure and ground state.", "r²SCAN puts Cu's and Ag's filled d levels too high, so such a compound's gap is typically 0.6 to 1.1 eV too narrow, and can close."], "caution": "Some of these results are doubtful; see the notes after them.", "values": {"stable_charges": null, "transition_levels": null}, "structure": {"cell": {"a": 3.827, "b": 12.906, "c": 9.744}, "sites": [["Sr", "4c", 0, 0.2522, 0.25], ["Cu", "4c", 0, 0.5292, 0.25], ["Sc", "4a", 0, 0, 0], ["S", "4c", 0, 0.9275, 0.25], ["S", "8f", 0, 0.3679, 0.5587]], "relaxed_in": "r²SCAN", "starting_structure": "a calculated one, made by putting other elements into a structure from the Materials Project or the Crystallography Open Database and relaxing it with the learned potential PET-OMat"}, "ground_state": {"method": "r²SCAN", "program": "our DFT code", "energy_above_hull_meV_per_atom": 0, "magnetic_order": "none"}, "notes_on_the_results": {"notes": ["Its levels in DD-RSH-CAM aren't settled, since at a charge of 0 a carrier has a wide orbital, which in so small a cell gains up to 0.2 eV too much by exchange with itself.", "Counting from the valence-band top, the study from r²SCAN's energies, in HSE06's gap of 1.9 eV, has (+1/0) shallow, about 0.035 eV from the conduction-band bottom by a hydrogen-like model.", "These further numbers aren't settled. By DD-RSH-CAM's own states, at +1 and 0, (+1/0) lies 0.12 eV below the conduction-band bottom. The energy of so spread an electron depends on the cell. At its one k-point, the perfect crystal's lowest empty level lies 0.36 eV above the conduction-band bottom, and the electron gains up to 0.25 eV by exchange with itself."]}, "run_times": {"this_property": ["Our DFT code, r²SCAN DFPT permittivity and Born charges with their ground state (12 atoms, 96 k-points, further k-points of its own for the field's response): 32 s on 16 vCPUs (AMD EPYC).", "Our DFT code, RPA@r²SCAN dielectric matrix at one q-point with its ground state (12 atoms, 3 k-points, 1,004 empty bands, 150 eV screening cutoff): 20 s on 16 vCPUs (Intel Xeon).", "Our DFT code, DD-RSH-CAM single point (12 atoms, 96 k-points): 67 s on 16 vCPUs (AMD EPYC 9R45).", "Our DFT code, DD-RSH-CAM's screened stand-in single point with band energies (12 atoms, 96 k-points, bands at 1 k-point): 2.3 min on 16 vCPUs (Intel Xeon 6975P-C).", "Our DFT code, r²SCAN single point (12 atoms, 48 k-points): 9 s on 4 vCPUs (Intel Xeon).", "Our DFT code, HSE06 single point with band energies (12 atoms, 96 k-points, bands at 1 k-point): 73 s on 16 vCPUs (AMD EPYC).", "Our DFT code, r²SCAN single point with band energies (12 atoms, 96 k-points, bands at 4 k-points): 16 s on 4 vCPUs (Intel Xeon).", "Our DFT code, r²SCAN DFPT Γ-point phonons, permittivity and Born charges with their ground state (12 atoms, 96 k-points, further k-points of its own for the field's response): 53 s on 16 vCPUs (AMD EPYC).", "pydefect, finite-size charge corrections, 10 runs: 2 to 4 s each on 4 vCPUs, summing to 23 s.", "Its runs, timed or not, include those on the perfect crystal, and the semilocal search for the defect's structures."]}}